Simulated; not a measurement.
{"formula": "Ti5MoIr4", "space_group": "P4/mmm", "property": "orbital make-up of the electronic states", "method": {"name": "r²SCAN, with Löwdin's projections of the states", "program": "our DFT code", "known_error": "In our tests on 61 crystals, our DFT code and VASP agreed within 0.05 eV on a centre and 1 point on a share nine times in ten, but another choice of orbitals often changes a share by 10 to 60% of itself, and typically moves a centre by 0.1 eV, or by 0.3 for an early metal's d and 0.7 for a metal's p."}, "notes": ["Our DFT code projects the states on free atoms' orbitals, made orthogonal by Löwdin's method, and our own script averages over energy, so counts and shares are approximate.", "A shell's centre is the mean energy of the middle 80% of its filled states, over all its element's atoms, and its marks are the means around their 10% and 90% points. Its count includes its share of the bonds, so a formally empty shell has one too.", "Energies are from the Fermi level, and states are counted down to −12 eV, or −17 for Ti 3d and Mo 4d. A shell may have gaps between its marks, so its centre is a mean and needn't be a level. Weight in a distant band can pull a mark far out, and the centre too.", "Densities of states are of both spins, and are converged to about 5%, except beside narrow peaks and in dips. Those at the Fermi level are averaged over about 0.1 eV, so beside a steep edge they take in its tail.", "The rest of the states lies in shells that aren't named, such as most elements' outer s, or in no orbital, as between the atoms. Most metals' empty p shells aren't projected on, so their neighbours' counts and shares take in part of that weight.", "These states are calculated without spin–orbit coupling, which would split Ir 5d."], "structure": {"cell": {"a": 3.146, "c": 15.199}, "sites": [["Ti", "1a", 0, 0, 0], ["Ti", "2g", 0, 0, 0.1993], ["Ti", "2g", 0, 0, 0.4017], ["Mo", "1d", 0.5, 0.5, 0.5], ["Ir", "2h", 0.5, 0.5, 0.0978], ["Ir", "2h", 0.5, 0.5, 0.2941]], "relaxed_in": "r²SCAN", "starting_structure": "a calculated one from the Alexandria database"}, "values": {"filled_shells": {"Ti 3d": {"electrons_per_atom": 2.8, "centre_eV": -2.84, "lower_mark_eV": -5.4, "upper_mark_eV": -0.5}, "Mo 4d": {"electrons_per_atom": 5.5, "centre_eV": -1.92, "lower_mark_eV": -3.7, "upper_mark_eV": -0.6}, "Ir 5d": {"electrons_per_atom": 8.0, "centre_eV": -3.89, "lower_mark_eV": -5.5, "upper_mark_eV": -1.9}}, "states_at_the_fermi_level_per_eV_per_atom": 0.85, "mean_states_per_eV_per_atom_in_ranges_from_the_fermi_level": {"−1.5 to 0 eV": 0.6, "−0.3 to 0 eV": 0.75, "0 to 0.3 eV": 1.01, "0 to 1.5 eV": 1.41}, "shares_at_the_fermi_level_percent": {"Ti 3d": 47, "Ir 5d": 33, "Mo 4d": 9, "the rest": 11}, "states_at_the_fermi_level_per_eV_per_atom_of_its_element": {"Ti 3d": 0.8, "Mo 4d": 0.79, "Ir 5d": 0.7}}, "ground_state": {"method": "r²SCAN", "program": "our DFT code", "energy_above_hull_meV_per_atom": 98, "magnetic_order": "none"}, "notes_on_the_results": {"notes": ["Within 1.5 eV of the Fermi level the density of states, per eV and atom and averaged over about 0.1 eV, is highest (1.73) at +1.15 eV. Within 1.5 eV of the Fermi level it is lowest (0.46) at −0.55 eV."]}, "run_times": {"this_property": ["Our DFT code, r²SCAN single point with density of states (10 atoms, 363 k-points, 2,205-point k-mesh for the density of states): 22 s on 16 vCPUs (Intel Xeon)."]}}